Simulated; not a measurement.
{"material": "amorphous Si₉₁C₉ at 2.411 g/cm³", "nominal_atomic_percent": {"C": 9.0, "Si": 91.0}, "how_its_cells_were_made": "Learned potentials (NEPs) cooled 6 melts of about 100 atoms (starting temperature 2900 to 3300 K) at 6.2 to 430 K/ps, at the stated density. Of several coolings of each, the amorphous one of lowest energy was annealed by the learned potential PET-MAD. The amorphous ones were 2 from NEP89 and 4 from the NEP fitted to PBEsol. VASP, in r²SCAN+rVV10 without spin, then relaxed each glass's atoms at 0 K. Springs hindered gas molecules from forming while it was hot. The density is an input. So fast a quench leaves far more dangling bonds than a real film has, and the composition may really crystallise or unmix.", "cell": "Number 6 of 6. One cell's values scatter about the glass's.", "atoms_in_the_cell": {"C": 9, "Si": 91}, "structure": {"method": "A learned potential's quench, last relaxed in r²SCAN+rVV10 by our DFT code.", "cubic_cell_side_angstrom": 12.242, "positions_angstrom": {"C": [[6.46, 8.64, 5.66], [6.51, 2.25, 11.85], [3.86, 10.21, 5.06], [4.58, 7.51, 3.56], [6.02, 10.37, 3.15], [6.33, 11.8, 5.89], [8.49, 11.65, 3.34], [9.99, 9.38, 7.53], [6.93, 10.19, 8.51]], "Si": [[7.9, 6.97, 8.48], [3.97, 5.35, 6.49], [2.36, 0.77, 0.25], [1.63, 5.8, 6.31], [4.13, 10.03, 11.04], [2.33, 5.76, 1.24], [6.05, 5.03, 1.3], [11.04, 9.49, 3.01], [6.83, 1.03, 6.98], [5.52, 5.98, 3.41], [9.42, 5.04, 8.56], [8.29, 3.84, 5.05], [4.54, 4.16, 4.55], [10.1, 11.29, 4.22], [11.48, 0.96, 4.3], [12.23, 5.42, 1.27], [4.43, 11.81, 5.97], [6.27, 2.62, 5.1], [9.54, 9.94, 11.03], [7.6, 10.57, 12.23], [10.72, 11.99, 11.06], [4.16, 0.2, 8.28], [10.74, 0.19, 8.77], [2.9, 10.82, 3.52], [10.51, 2.16, 2.49], [3.19, 3.57, 0.83], [8.13, 7.96, 4.92], [2.31, 7.31, 9.44], [2.91, 3.96, 8.06], [6.12, 1.52, 2.93], [6.31, 11.97, 9.04], [0.52, 8.89, 9.65], [8.94, 1.61, 7.94], [1.78, 2.14, 2.0], [6.4, 0.38, 11.37], [1.54, 7.64, 4.99], [5.46, 9.19, 9.28], [2.71, 9.24, 6.18], [11.53, 10.22, 8.07], [10.87, 6.44, 11.87], [8.33, 4.74, 1.22], [11.54, 7.83, 4.55], [4.05, 2.38, 9.29], [5.32, 5.44, 11.27], [3.95, 8.15, 7.87], [1.49, 2.34, 7.13], [6.8, 8.31, 0.01], [7.21, 5.85, 5.01], [11.45, 8.62, 11.57], [4.35, 8.44, 0.45], [4.43, 11.91, 0.11], [8.41, 0.94, 2.29], [11.42, 5.07, 9.91], [1.94, 11.93, 8.69], [8.32, 2.95, 11.88], [7.69, 10.25, 2.27], [9.24, 10.15, 6.04], [0.6, 11.55, 12.07], [8.76, 6.98, 0.76], [8.21, 3.27, 9.54], [2.56, 3.03, 3.99], [0.73, 4.37, 4.69], [3.31, 6.67, 11.55], [12.12, 3.07, 0.95], [9.63, 1.15, 0.36], [6.97, 10.18, 6.6], [2.79, 1.25, 5.49], [0.27, 9.66, 1.15], [2.48, 9.14, 1.87], [9.57, 4.22, 3.15], [6.0, 7.06, 6.73], [2.49, 2.64, 11.05], [0.16, 3.03, 10.78], [6.4, 7.24, 10.25], [10.02, 7.8, 6.42], [8.99, 8.38, 2.68], [11.82, 2.75, 5.84], [1.21, 12.0, 4.66], [0.42, 1.45, 9.01], [1.19, 5.49, 8.61], [11.44, 5.68, 3.46], [5.21, 9.07, 4.29], [5.42, 2.81, 1.09], [4.82, 11.65, 2.41], [1.92, 10.48, 10.47], [2.83, 7.23, 3.08], [8.63, 9.24, 8.89], [5.95, 3.3, 10.32], [6.81, 11.76, 4.12], [1.08, 10.83, 6.75], [9.81, 3.49, 6.79]]}}, "density": {"method": "It's an input.", "g_per_cm3": 2.41}, "pressure": {"method": "The static pressure at that density, in r²SCAN+rVV10 by our DFT code.", "known_error": "It was within 1.5 GPa of VASP's in 19 films. It depends on the quench, and isn't a prediction of a deposited film's stress.", "gpa": 0.1}, "thermal_conductivity": {"method": "Calculated by the harmonic theory of Allen and Feldman, in r²SCAN+rVV10 without spin, by our plane-wave PAW DFT code. That relaxed the cell's atoms again at its volume, to 0.003 eV/Å, and found its force constants by perturbation theory, at 500 eV and the k-point (¼, ¼, ¼). They were interpolated to 4×4×4 wavevectors. The long-ranged forces of the Born charges are left out in this cell, where the filled and empty levels at that k-point, which may be a defect's, lie within 0.5 eV, and the levels there are smeared by 0.05 eV. A mode's diffusivity sums its couplings to the others by the heat flux, and we gave that sum's delta function a Gaussian's standard deviation of 1.2 meV, which is four spacings of the lower half of the modes. The modes have Bose–Einstein statistics, and the structure is frozen at every temperature. Anharmonicity, the long free paths of sound waves, any electrons' heat and a film's interfaces are left out.", "known_error": "It failed its check, and can read far too low. For 17 films of silicon nitride, silicon and carbon at room temperature, it gave a median 0.7 of the measured value, and 0.4 to 1.0 for eight in ten. It told them apart no better than one constant does. Hydrogenated silicon came out at a third of the measured value, and a bulk diamond-like carbon at under a tenth. Three carbon films read 0.8 to 1.5 at room temperature, and 0.4 to 0.9 at 100 K.", "cautions": ["Some of these results are doubtful; see the notes after them."], "at_300_k_w_per_m_k": 0.8, "along_x_y_and_z_at_300_k_w_per_m_k": [0.866, 0.722, 0.812], "by_temperature_w_per_m_k": {"100 K": 0.463, "150 K": 0.621, "200 K": 0.712, "250 K": 0.766, "300 K": 0.8, "400 K": 0.838, "500 K": 0.856, "600 K": 0.867}, "notes_on_the_results": {"cautions": ["In this cell, halving or doubling the Gaussian changes the value at 300 K by 11%.", "In this cell, halving or doubling the Gaussian changes the value at 100 K by 18%."]}}, "run_times": ["r²SCAN+rVV10 relaxation, perturbation theory and Allen–Feldman sums in our DFT code (100 atoms): 648 s on 16 vCPUs (AMD EPYC)."]}